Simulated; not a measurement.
{"formula": "Tl5LaCl8", "space_group": "I-4", "property": "refractive index and optical absorption", "method": {"name": "r²SCAN+rVV10 by independent particles, moved to HSE06's gap, without excitons, local fields, phonons or spin–orbit coupling", "program": "dft", "known_error": "In our tests on 54 crystals with direct gaps over 1.2 eV, it missed the refractive index measured below the gap by 3% on average, while Abbe numbers were about a quarter too high, and absorption near the edge was often only half the measured."}, "notes": ["If p, d or f levels of Tl form a band edge, spin–orbit coupling mixes them, which can brighten a weak or forbidden transition, though not one that parity forbids. r²SCAN+rVV10 misplaces the f levels of La, so the transitions from or to them are unreliable.", "The onsets share the error of HSE06's gap. In our tests on ten halides of Tl or Pb, HSE06 without spin–orbit coupling missed the measured gap by 0.3 eV on average, either way.", "In our tests on five halides of Tl or Pb, HSE06's gap with the coupling was 0.4 to 1.0 eV narrower than the measured one.", "Coordinates of k are in the reciprocal axes of the conventional cell.", "The remaining notes are on the crystal's structure and ground state.", "Without spin–orbit coupling, the gap in r²SCAN+rVV10 of a halide of Tl or Pb is typically about 10% too narrow.", "With spin–orbit coupling a gap in r²SCAN+rVV10 is usually too narrow, so it needn't be nearer the real one than the gap without."], "caution": "Some of these results are doubtful; see the notes after them.", "structure": {"cell": {"a": 9.177, "c": 9.438}, "sites": [["Tl", "2a", 0, 0, 0], ["Tl", "8g", 0.1131, 0.258, 0.6406], ["La", "2c", 0, 0.5, 0.25], ["Cl", "8g", 0.0686, 0.3313, 0.9911], ["Cl", "8g", 0.0743, 0.2019, 0.3216]], "relaxed_in": "r²SCAN+rVV10", "starting_structure": "a calculated one from the Alexandria database"}, "values": {"refractive_index_at_long_wavelengths": 2.08, "electronic_permittivity": 4.33, "refractive_index_at_589_nm": 2.15, "birefringence_at_long_wavelengths": 0.002, "birefringence_at_589_nm": 0.002, "abbe_number": 22, "onset_of_direct_absorption_at_1_per_μm_eV": 4.46, "onset_above_band_gap_eV": 0.17, "onset_of_direct_absorption_at_10_per_μm_eV": 4.63, "direct_absorption_at_589_nm_per_μm": 0, "efficiency_of_an_ideal_solar_cell_0.5_μm_thick_by_direct_absorption_percent": 0.0}, "ground_state": {"method": "r²SCAN+rVV10", "program": "dft", "energy_above_hull_meV_per_atom": 9, "magnetic_order": "none"}, "notes_on_the_results": {"notes": ["Every transition is moved up by 0.59 eV, which makes the least direct gap 4.36 eV, as in HSE06. The band gap in HSE06 is 4.29 eV, and without phonons nothing is absorbed between the two.", "The transition across r²SCAN+rVV10's least direct gap, at the zone-boundary point k = (0.5, 0.5, 0), is weak: its Kane energy 2|p|²/m is 0.08 eV, as a mean over polarisations (0.00 across c and 0.25 along c). The first transition at that point whose mean Kane energy is 1 eV or more lies 1.23 eV higher.", "The polarisations' onsets lie close together: their spread, from where one reaches 1 per μm to where all do, is 0.03 eV.", "Up to 11 eV, the mean ε₂, smoothed by 0.1 eV, has a peak of 7.9 at 6.4 eV.", "Spin–orbit coupling, which is left out, narrows the least direct gap by 0.24 eV, and may move the onsets by as much."]}, "run_times": {"this_property": ["HSE06 single point with band energies (14 atoms, 16 k-points, bands at 4 k-points): 15 s on 16 vCPUs (AMD EPYC).", "r²SCAN+rVV10 single point with independent-particle optics (14 atoms, 45 k-points, 149 bands, k·p interpolation between the k-points): 85 s on 4 vCPUs (Intel Xeon).", "r²SCAN+rVV10 single point with independent-particle optics (14 atoms, 45 k-points, 1 k-point for the optics, 47 empty bands): 48 s on 4 vCPUs (Intel Xeon).", "Together these used 13 vCPU-minutes."]}}